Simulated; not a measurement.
{"formula": "Cr(N2H5)2(SO4)2", "space_group": "P-1", "property": "phonon spectrum", "method": {"name": "harmonic phonons by finite displacements in r²SCAN+rVV10", "program": "The DFT code for the forces and phonopy 4.13 for the interpolation, with our own scripts for the force constants and sums", "known_error": "In our tests of r²SCAN on magnetic insulators, mostly with a U, the highest optical frequency at Γ, without any longitudinal shift, was typically 1% from the measured one and at worst 35% (17 crystals), and the entropy, which lacks the spins' part, up to 22% too low (4)."}, "notes": ["The force constants are from frozen waves at 8 distinct wavevectors, on a superlattice that is at least 10 Å across.", "The LO–TO splitting is from Born charges and ε∞ found by perturbation theory with PBEsol+U, on the crystal as relaxed in PBEsol+U, with a U of 2.8 eV on Cr, so the longitudinal modes and the highest frequency are less sure than the rest.", "The optical frequencies at Γ are without the shift of the longitudinal modes.", "The sums over the modes are given whether or not the crystal survives to each temperature, and leave out anharmonicity, thermal expansion and the spins' part.", "An instability between the calculated wavevectors could be missed, as could a weak one to a uniform strain.", "The Debye temperature is that of a Debye spectrum with the same mean frequency, and can lie far from the usual one, which rests on the sound waves.", "The dispersion's lines are in the reciprocal axes of the conventional cell, and run from Γ up to the wave that doubles the primitive cell. A point with * is interpolated, which is least sure for the lowest branches, and can make a real mode imaginary. At ζ = 0 the longitudinal modes have their shift for that direction.", "Wavevectors q are in the reciprocal axes of the conventional cell.", "The remaining notes are on the crystal's structure and ground state.", "Without a U, the gap in r²SCAN+rVV10 of a compound with moments on an open d shell can be several times too narrow.", "r²SCAN+rVV10 can choose the wrong magnetic order, or give one to a crystal that really has none."], "caution": "Some of these results are doubtful; see the notes after them.", "values": {"has_imaginary_modes": false, "highest_frequency_cm-1": 3438, "optical_frequencies_at_gamma_cm-1": [80, 94, 107, 121, 126, 140, 140, 163, 164, 168, 205, 227, 228, 232, 243, 252, 256, 286, 295, 354, 411, 416, 424, 439, 444, 468, 474, 484, 595, 596, 601, 606, 620, 627, 643, 662, 960, 962, 1011, 1020, 1030, 1039, 1076, 1083, 1092, 1143, 1147, 1151, 1196, 1200, 1354, 1364, 1450, 1456, 1550, 1552, 1606, 1614, 1659, 1666, 1677, 1679, 3065, 3071, 3080, 3098, 3252, 3254, 3399, 3400, 3420, 3421], "highest_longitudinal_frequency_at_gamma_cm-1": 3438, "frequencies_at_zone_boundary_cm-1": {"q = (0, 0, 1/2)": [36, 48, 66, 97, 99, 103, 118, 134, 144, 149, 153, 156, 184, 189, 216, 238, 239, 247, 249, 261, 305, 310, 347, 399, 424, 432, 447, 455, 470, 470, 480, 595, 595, 604, 605, 615, 637, 650, 657, 962, 964, 1013, 1021, 1044, 1045, 1077, 1078, 1129, 1140, 1163, 1166, 1196, 1202, 1354, 1366, 1449, 1457, 1547, 1556, 1604, 1615, 1660, 1667, 1674, 1684, 3066, 3071, 3081, 3131, 3253, 3254, 3400, 3401, 3420, 3433], "q = (0, 1/2, 0)": [59, 74, 83, 101, 108, 120, 125, 133, 135, 140, 151, 159, 170, 184, 219, 235, 240, 246, 259, 259, 287, 290, 365, 408, 417, 426, 445, 446, 468, 474, 480, 596, 600, 603, 604, 623, 639, 649, 661, 959, 963, 1013, 1019, 1034, 1038, 1087, 1101, 1136, 1138, 1152, 1166, 1189, 1207, 1352, 1368, 1451, 1458, 1552, 1557, 1610, 1612, 1660, 1670, 1670, 1673, 3068, 3076, 3094, 3097, 3256, 3262, 3402, 3402, 3420, 3422], "q = (1/2, 1/2, 0)": [60, 73, 74, 92, 95, 118, 122, 137, 138, 144, 145, 169, 186, 212, 223, 230, 243, 245, 256, 256, 290, 294, 356, 406, 423, 428, 439, 442, 476, 485, 486, 590, 596, 602, 607, 610, 624, 656, 662, 961, 965, 1016, 1017, 1036, 1051, 1084, 1103, 1116, 1128, 1162, 1167, 1201, 1204, 1352, 1363, 1449, 1451, 1546, 1565, 1605, 1610, 1655, 1670, 1675, 1682, 3070, 3084, 3087, 3088, 3258, 3265, 3399, 3400, 3419, 3421], "q = (0, 1/2, 1/2)": [63, 91, 95, 96, 108, 116, 127, 131, 139, 146, 154, 156, 174, 182, 203, 218, 241, 243, 263, 270, 299, 304, 360, 408, 420, 427, 443, 449, 467, 469, 485, 591, 594, 606, 607, 624, 635, 635, 666, 960, 964, 1015, 1022, 1036, 1040, 1096, 1102, 1114, 1117, 1168, 1176, 1191, 1214, 1351, 1366, 1452, 1456, 1547, 1561, 1603, 1613, 1661, 1667, 1669, 1675, 3068, 3074, 3093, 3104, 3254, 3263, 3400, 3402, 3421, 3424], "q = (1/2, 0, 0)": [65, 72, 99, 103, 113, 121, 127, 140, 144, 151, 155, 170, 176, 198, 218, 219, 232, 251, 264, 271, 281, 289, 366, 407, 419, 426, 435, 448, 469, 474, 482, 592, 597, 605, 612, 628, 634, 643, 648, 963, 966, 1011, 1022, 1040, 1052, 1080, 1091, 1135, 1138, 1145, 1175, 1196, 1197, 1352, 1362, 1449, 1449, 1546, 1552, 1605, 1605, 1664, 1668, 1674, 1678, 3070, 3086, 3089, 3098, 3261, 3263, 3398, 3399, 3420, 3422], "q = (1/2, 1/2, 1/2)": [84, 92, 97, 98, 106, 116, 121, 125, 133, 153, 154, 163, 173, 198, 214, 225, 234, 257, 259, 262, 285, 313, 360, 404, 413, 434, 446, 448, 468, 479, 489, 587, 599, 601, 607, 615, 619, 644, 675, 964, 965, 1018, 1022, 1046, 1052, 1086, 1112, 1113, 1116, 1140, 1172, 1194, 1219, 1352, 1360, 1449, 1450, 1549, 1560, 1604, 1605, 1658, 1669, 1670, 1682, 3070, 3081, 3090, 3090, 3259, 3263, 3400, 3401, 3420, 3421], "q = (1/2, 0, 1/2)": [85, 92, 95, 98, 103, 120, 132, 137, 152, 156, 161, 166, 168, 191, 209, 220, 243, 254, 257, 264, 300, 304, 359, 398, 414, 428, 447, 454, 469, 474, 477, 592, 598, 599, 613, 623, 642, 642, 651, 962, 967, 1019, 1020, 1027, 1077, 1091, 1096, 1108, 1142, 1148, 1158, 1196, 1200, 1350, 1360, 1446, 1452, 1547, 1549, 1600, 1606, 1663, 1669, 1677, 1679, 3070, 3081, 3096, 3097, 3262, 3262, 3399, 3399, 3420, 3424]}, "dispersion_cm-1": {"(ζ, 0, 0)": {"ζ = 0": [0, 0, 0, 80, 94, 107, 121, 127, 140, 144, 163, 164, 188, 205, 227, 227, 232, 249, 256, 274, 295, 296, 360, 411, 416, 424, 439, 444, 468, 476, 485, 595, 596, 606, 607, 620, 634, 643, 663, 962, 965, 1011, 1021, 1039, 1043, 1077, 1083, 1126, 1143, 1151, 1174, 1198, 1200, 1354, 1364, 1450, 1456, 1551, 1552, 1606, 1614, 1661, 1666, 1677, 1679, 3065, 3080, 3098, 3100, 3254, 3265, 3399, 3400, 3420, 3423], "ζ = 1/4*": [37, 55, 77, 91, 102, 116, 128, 133, 135, 146, 156, 171, 182, 205, 217, 228, 233, 247, 258, 273, 289, 292, 363, 409, 417, 426, 437, 446, 469, 474, 484, 592, 599, 601, 612, 624, 634, 642, 656, 962, 966, 1012, 1022, 1039, 1049, 1078, 1087, 1130, 1139, 1149, 1176, 1195, 1199, 1353, 1363, 1449, 1453, 1547, 1553, 1605, 1610, 1663, 1667, 1675, 1679, 3067, 3081, 3095, 3099, 3257, 3265, 3399, 3400, 3420, 3423], "ζ = 1/2": [65, 72, 99, 103, 113, 121, 127, 140, 144, 151, 155, 170, 176, 198, 218, 219, 232, 251, 264, 271, 281, 289, 366, 407, 419, 426, 435, 448, 469, 474, 482, 592, 597, 605, 612, 628, 634, 643, 648, 963, 966, 1011, 1022, 1040, 1052, 1080, 1091, 1135, 1138, 1145, 1175, 1196, 1197, 1352, 1362, 1449, 1449, 1546, 1552, 1605, 1605, 1664, 1668, 1674, 1678, 3070, 3086, 3089, 3098, 3261, 3263, 3398, 3399, 3420, 3422]}, "(0, ζ, 0)": {"ζ = 0": [0, 0, 0, 80, 94, 107, 121, 139, 140, 142, 163, 166, 170, 205, 227, 228, 232, 246, 256, 278, 295, 304, 354, 411, 416, 424, 439, 444, 468, 475, 484, 595, 598, 602, 607, 620, 643, 645, 662, 961, 962, 1011, 1022, 1031, 1039, 1083, 1092, 1143, 1146, 1151, 1154, 1199, 1200, 1354, 1364, 1451, 1456, 1552, 1556, 1606, 1614, 1659, 1666, 1677, 1682, 3065, 3080, 3089, 3109, 3254, 3266, 3400, 3404, 3420, 3426], "ζ = 1/4*": [31, 55, 69, 84, 98, 109, 128, 138, 138, 141, 149, 167, 178, 192, 219, 224, 240, 251, 257, 269, 290, 297, 360, 410, 416, 426, 439, 447, 468, 477, 480, 596, 597, 602, 606, 623, 635, 655, 659, 959, 963, 1012, 1021, 1031, 1040, 1085, 1100, 1129, 1146, 1151, 1162, 1193, 1205, 1353, 1366, 1451, 1457, 1552, 1557, 1608, 1613, 1659, 1667, 1675, 1678, 3066, 3079, 3090, 3105, 3255, 3265, 3400, 3404, 3419, 3425], "ζ = 1/2": [59, 74, 83, 101, 108, 120, 125, 133, 135, 140, 151, 159, 170, 184, 219, 235, 240, 246, 259, 259, 287, 290, 365, 408, 417, 426, 445, 446, 468, 474, 480, 596, 600, 603, 604, 623, 639, 649, 661, 959, 963, 1013, 1019, 1034, 1038, 1087, 1101, 1136, 1138, 1152, 1166, 1189, 1207, 1352, 1368, 1451, 1458, 1552, 1557, 1610, 1612, 1660, 1670, 1670, 1673, 3068, 3076, 3094, 3097, 3256, 3262, 3402, 3402, 3420, 3422]}, "(0, 0, ζ)": {"ζ = 0": [0, 0, 0, 80, 98, 107, 121, 126, 140, 140, 163, 166, 170, 205, 227, 232, 241, 252, 256, 260, 291, 295, 368, 411, 424, 430, 439, 447, 468, 474, 487, 595, 597, 607, 609, 620, 628, 643, 662, 962, 962, 1011, 1021, 1039, 1050, 1076, 1083, 1121, 1143, 1151, 1177, 1200, 1200, 1354, 1366, 1450, 1456, 1552, 1552, 1606, 1614, 1659, 1666, 1677, 1684, 3065, 3071, 3080, 3137, 3253, 3254, 3400, 3401, 3420, 3434], "ζ = 1/4*": [24, 29, 64, 82, 87, 113, 115, 131, 143, 146, 157, 161, 174, 202, 218, 234, 243, 247, 253, 263, 297, 301, 359, 404, 423, 431, 443, 452, 466, 478, 482, 595, 596, 605, 608, 615, 634, 646, 660, 962, 963, 1012, 1021, 1041, 1048, 1077, 1080, 1124, 1146, 1150, 1174, 1197, 1202, 1354, 1366, 1450, 1456, 1548, 1555, 1605, 1615, 1659, 1667, 1675, 1684, 3066, 3071, 3080, 3134, 3253, 3254, 3400, 3401, 3420, 3434], "ζ = 1/2": [36, 48, 66, 97, 99, 103, 118, 134, 144, 149, 153, 156, 184, 189, 216, 238, 239, 247, 249, 261, 305, 310, 347, 399, 424, 432, 447, 455, 470, 470, 480, 595, 595, 604, 605, 615, 637, 650, 657, 962, 964, 1013, 1021, 1044, 1045, 1077, 1078, 1129, 1140, 1163, 1166, 1196, 1202, 1354, 1366, 1449, 1457, 1547, 1556, 1604, 1615, 1660, 1667, 1674, 1684, 3066, 3071, 3081, 3131, 3253, 3254, 3400, 3401, 3420, 3433]}}, "density_of_states": {"bin_width_cm-1": 200, "percent_of_modes": [18, 13, 13, 8, 3, 15, 4, 5, 8, 0, 0, 0, 0, 0, 0, 5, 4, 4]}, "mean_frequency_cm-1": 1054, "mean_frequency_by_element_cm-1": {"Cr": 223, "N": 707, "H": 1800, "S": 670, "O": 494}, "debye_temperature_of_the_mean_frequency_K": 2021, "widest_gap_cm-1": 1379, "branch_groups": [{"branches": 22, "range_cm-1": [0, 317], "kinetic_energy_percent": {"O": 45, "N": 27}}, {"branches": 1, "range_cm-1": [347, 375], "kinetic_energy_percent": {"Cr": 42, "O": 25, "N": 23}}, {"branches": 5, "range_cm-1": [395, 455], "kinetic_energy_percent": {"H": 40, "O": 40, "N": 18}}, {"branches": 3, "range_cm-1": [463, 491], "kinetic_energy_percent": {"O": 64, "N": 17}}, {"branches": 8, "range_cm-1": [587, 675], "kinetic_energy_percent": {"O": 58, "H": 22, "S": 15}}, {"branches": 2, "range_cm-1": [958, 969], "kinetic_energy_percent": {"O": 94}}, {"branches": 12, "range_cm-1": [1011, 1220], "kinetic_energy_percent": {"H": 32, "O": 28, "S": 21, "N": 18}}, {"branches": 2, "range_cm-1": [1350, 1368], "kinetic_energy_percent": {"H": 74, "N": 25}}, {"branches": 2, "range_cm-1": [1446, 1457], "kinetic_energy_percent": {"H": 81, "N": 19}}, {"branches": 2, "range_cm-1": [1544, 1565], "kinetic_energy_percent": {"H": 89, "N": 11}}, {"branches": 2, "range_cm-1": [1600, 1615], "kinetic_energy_percent": {"H": 96}}, {"branches": 4, "range_cm-1": [1655, 1686], "kinetic_energy_percent": {"H": 97}}, {"branches": 4, "range_cm-1": [3065, 3147], "kinetic_energy_percent": {"H": 93}}, {"branches": 2, "range_cm-1": [3252, 3285], "kinetic_energy_percent": {"H": 94}}, {"branches": 2, "range_cm-1": [3398, 3405], "kinetic_energy_percent": {"H": 93}}, {"branches": 2, "range_cm-1": [3418, 3438], "kinetic_energy_percent": {"H": 93}}], "zero_point_energy_meV_per_atom": 196.0, "vibrational_free_energy_meV_per_atom": {"50 K": 196, "100 K": 195, "200 K": 189, "298 K": 179, "600 K": 127, "1000 K": 19}, "vibrational_entropy_J_per_K_mol_atoms": {"50 K": 0.9, "100 K": 3.2, "200 K": 7.7, "298 K": 11.6, "600 K": 21.2, "1000 K": 30.5}, "isochoric_heat_capacity_J_per_K_mol_atoms": {"50 K": 2.0, "100 K": 4.8, "200 K": 8.5, "298 K": 11.1, "600 K": 16.4, "1000 K": 19.8}, "isochoric_specific_heat_at_298_K_J_per_g_K": 0.895, "mean_on_site_force_constant_N_per_m": {"Cr": 223, "N": 893, "H": 260, "S": 1206, "O": 348}, "rms_displacement_along_one_axis_at_298_K_Å": {"Cr": 0.109, "N": 0.116, "H": 0.178, "S": 0.103, "O": 0.13}, "rms_displacement_along_one_axis_at_0_K_Å": {"Cr": 0.048, "N": 0.064, "H": 0.133, "S": 0.046, "O": 0.066}, "rms_displacement_by_axis_at_298_K_Å": {"Cr": {"a": 0.107, "b": 0.107, "c": 0.105}, "N": {"a": 0.111, "b": 0.118, "c": 0.116}, "H": {"a": 0.173, "b": 0.179, "c": 0.18}, "S": {"a": 0.094, "b": 0.104, "c": 0.109}, "O": {"a": 0.127, "b": 0.126, "c": 0.137}}}, "structure": {"cell": {"a": 5.473, "b": 5.623, "c": 7.176, "alpha": 92.65, "beta": 103.06, "gamma": 97.25}, "sites": [["Cr", "1a", 0, 0, 0], ["N", "2i", 0.0738, 0.8249, 0.2579], ["N", "2i", 0.2769, 0.6803, 0.279], ["H", "2i", 0.083, 0.2872, 0.7256], ["H", "2i", 0.1238, 0.9413, 0.3784], ["H", "2i", 0.2456, 0.5574, 0.1632], ["H", "2i", 0.2929, 0.5936, 0.4053], ["H", "2i", 0.4442, 0.7954, 0.2866], ["S", "2i", 0.3412, 0.7417, 0.7731], ["O", "2i", 0.1307, 0.7241, 0.8782], ["O", "2i", 0.2938, 0.5212, 0.6413], ["O", "2i", 0.3283, 0.9553, 0.6603], ["O", "2i", 0.4131, 0.2443, 0.0887]], "relaxed_in": "r²SCAN+rVV10", "starting_structure": "a measured one from the Crystallography Open Database"}, "ground_state": {"method": "r²SCAN+rVV10", "program": "dft", "energy_above_hull_meV_per_atom": 143, "magnetic_order": "antiferromagnetic"}, "notes_on_the_results": {"notes": ["The zone's boundary is listed only where a wave doubles the cell. The softest mode there has 44% of its kinetic energy on O, 21% on S, 18% on Cr and 14% on N, and moves the atoms mostly along b. O moves furthest.", "The displacements are rough, since they rest on long waves that slide layers, chains or molecules past one another.", "The forces are those of its calculated antiferromagnetic order at 0 K."]}, "run_times": {"this_property": ["r²SCAN+rVV10 single point, 352 runs (spin-polarised): from 17 s (50 atoms, 72 k-points) to 2.6 min (100 atoms, 36 k-points) on 16 vCPUs, summing to 6.3 h.", "PBEsol+U single point, 2 runs (50 atoms, 24 k-points, spin-polarised): 15 to 29 s each on 16 vCPUs (Intel Xeon).", "PBEsol+U search for the lowest filling of the orbitals (50 atoms, 8 k-points, spin-polarised, light settings): 17 s on 4 vCPUs (Intel Xeon).", "PBEsol+U relaxation, 2 runs (50 atoms, spin-polarised): 39 s (96 k-points, 2 steps) and 45 s (24 k-points, 11 steps) on 16 vCPUs (Intel Xeon).", "PBEsol+U single point with band energies, 2 runs (50 atoms, 96 k-points, spin-polarised): 43 s (bands at 46 k-points) and 63 s (bands at 104 k-points) on 16 vCPUs (Intel Xeon).", "PBEsol+U DFPT permittivity and Born charges with their ground state (50 atoms, 40 k-points, further k-points of its own for the field's response, spin-polarised): 61 s on 16 vCPUs (Intel Xeon).", "phonopy, phonon spectrum and thermal properties from given force constants (25 atoms): 47 s on 4 vCPUs (Intel Xeon).", "phonopy, phonon density of states from given force constants (25 atoms): 17 s on 4 vCPUs (Intel Xeon).", "phonopy, phonon dispersion from given force constants (25 atoms): 2 s on 4 vCPUs (Intel Xeon).", "Together these used 102 vCPU-hours."]}}